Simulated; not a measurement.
{"defect": "Cl in place of O", "place": "2.3 Å from the electrode's outer plane at interface 1", "stack": "monoclinic HfO₂(001) between TaC(001) electrodes", "series": ["Cl in place of O, in a stack of monoclinic HfO₂(001) between TaC(001) electrodes, by its depth", "Impurities in place of O at interface 1, in a stack of monoclinic HfO₂(001) between TaC(001) electrodes, by the element", "Cl in place of O at the interface, for monoclinic HfO₂ between electrodes, by the electrode"], "model": "The clean cell has 310 atoms and an area of 132 Å², with sides of 11.5 and 11.6 Å. It repeats the electrode and the oxide with no vacuum, so it's a shorted capacitor with two interfaces, whose outer planes of metal are 19.3 Å apart. The electrode is 5 atomic planes of rock-salt TaC(001). It's strained by +1.8% and +0.5% in the plane, to fit the oxide, which has r²SCAN's lattice. The oxide has its exact formula, with no further oxygen for the electrode. From interface 1 to 2, its planes of 10 cations have 13, 17, 20, 20, 20, 18 and 12 O atoms before, between and after them. The electrode has drawn O outwards, so that the oxide's outer layers are rebuilt and have O vacancies of their own. The learned potential PET-MAD annealed its faces from 2200 K, with springs that kept the electrode whole and the layers from mixing. r²SCAN took the lowest of 2 such stacks, tried 14 local disturbances on it (none of the last round lowered it by over 0.06 eV), and relaxed its atoms and period. It is one model, and a real interface has many structures. ", "method": "Plane-wave PAW DFT, with waves that fade out about a cutoff of 510 eV and end at 561, a shifted 2×2×1 k-mesh and 0.2 eV of Gaussian smearing, extrapolated to none. The meta-GGA r²SCAN relaxed all the atoms. The screened hybrid HSE06, the meta-GGA LAK and the GGA PBEsol are single points on its structures. Each functional's last run had a search for lower electronic states, and a free spin unless a note says otherwise. A hybrid gives the oxide the widest gap of these, and is the least suited to the metal. The learned potential PET-MAD relaxed 14 starts at this site. r²SCAN relaxed 3 of the resulting forms. Before r²SCAN's lowest form was chosen, another learned potential relaxed 64 distortions of the best so far, and r²SCAN relaxed 3 of the new forms that it gave. The lattice is the clean stack's. Every formation energy includes r²SCAN's step to a 4×4×1 mesh, which is +0.02 eV. The oxide's band edges are its bulk's in the same functional, lined up by the potential at its inner atoms. The cell is neutral, so any charge on the defect comes from the electrodes, whose Fermi level sets it. Every value is for this cell's 7.5 × 10¹³ defects per cm², with no correction to a lone defect. Inside the oxide that density favours smaller charges, lowers a positive defect's levels and raises a negative one's. No value has vibrations or temperature.", "known_errors": "Against 10 measured barriers for electrons, in stacks with stoichiometric interfaces, HSE06 was 1.34 eV off on average (42% of their size), mostly too low. That failed our check, as it did no better between like cases than predicting no change. Against 8 measured barriers for electrons, in stacks with oxidised interfaces, HSE06 was 0.80 eV off on average (25% of their size), mostly too low. That failed our check, as it did no better between like cases than predicting no change. A defect's shift of the barrier had the measured sign in 9 of 9 cases in HSE06, as a median over sites, though 7 of those medians were under 0.1 eV. No formation energy or size of a shift was checked. Where this model's barriers differ from a real gate's, a defect inside the oxide can take another charge there, and its energy differs by about its charge times that. In r²SCAN, doubling the cell's area (at one k-point) lowered the formation energies of charged defects inside the oxide by 0.07 to 0.21 eV in HfO₂ (four cases, averaging 3.5% of their mean size) and by 0.4 to 0.5 eV in SiO₂ (three, 23%). It moved two in amorphous Al₂O₃ by −0.1 and +0.7 eV, the second of which had rebuilt the small cell's glass, and two at an interface by up to 0.06 eV. A harder search, from other random starts, agreed within 0.02 eV in 22 of 23 sampled cases, and lowered one O vacancy in a glass by 1.4 eV (23%). Both used only PET-MAD. Further starts from another learned potential lowered 5 of 50 cases by over 0.1 eV, by a median of 0.4 eV (19%) and up to 4.8, and the method says whether this case had those. No search annealed, so a lower form can still be missed, above all in a glass.", "notes": ["The barrier's shift is this form's, and not the defect's in general. In r²SCAN another form, in which no atom has left its site, is 0.17 eV higher, and at this cell's density shifts it by +0.04 eV instead of +0.37.", "So the bands' shifts may include about that much of the stack's own rearrangement."], "conventions": "A formation energy exchanges atoms with Cl₂ molecules and O₂ molecules. Edges and peaks count from the Fermi level, and the near atoms' places from the defect, with z rising through the oxide from interface 1 to 2. The barrier runs from the Fermi level to the oxide's conduction edge. The bands' shift fades towards a far electrode because the two are shorted. The barrier's shift follows that of the bands back to the nearer interface, and a positive one raises the electrode's effective work function. A peak is one in the density of Kohn–Sham states on the oxide's atoms near the defect, between −5 and +2.8 eV, and isn't a charge transition level. An orbital of both spins that lay wholly on those atoms would count as two states.", "the_site_in_the_clean_stack_in_r²SCAN": [{"atom": "O133", "bonds_angstrom": ["Hf 1.93", "Hf 2.08", "Ta 2.18"], "bader_charge": -1.3}], "formation_energy_eV": {"HSE06": 3.45, "LAK": 3.72, "r²SCAN": 3.5, "PBEsol": 3.21}, "shift_of_that_barrier_eV": {"HSE06": 0.4, "LAK": 0.39, "r²SCAN": 0.37, "PBEsol": 0.35}, "agreement_of_the_functionals": {"formation_energy": "the same sign in all, with a spread of 0.51 eV, or 15% of its mean size", "shift_of_the_barrier": "the same sign in all, with a spread of 0.05 eV, or 13% of its mean size"}, "relaxed_structure": {"r²SCAN": {"bonds_angstrom": {"Cl311": {"Hf149": 2.51, "Hf142": 2.57, "Ta123": 2.57}}, "new_bonds_between_host_atoms_angstrom": {"O131–Hf142": 2.48, "O136–Hf142": 2.1, "O154–Hf175": 2.03}, "broken_bonds_angstrom": {"Ta124–O154": 3.56, "O137–Hf148": 3.08, "Hf142–O163": 3.6, "Hf175–O195": 3.2}, "largest_move_of_a_host_atom_angstrom": {"within 5 Å": 1.18, "beyond": 0.35}, "near_atoms_angstrom": {"Cl311": [0.0, 0.0, 0.0], "Hf149": [-2.2, -1.2, 0.11], "Hf142": [2.56, -0.13, -0.03], "Ta123": [0.3, -0.67, -2.46], "O163": [0.09, -0.13, 2.58], "O152": [1.8, -1.63, 1.32], "O157": [2.15, 1.92, -0.04], "C112": [-0.1, 1.51, -2.46], "O154": [-2.73, 0.71, 0.99], "C120": [-1.91, -1.08, -2.22], "C111": [2.54, -0.25, -2.19], "O138": [3.31, -0.26], "O158": [-1.5, -3.14, -0.14], "Ta124": [-2.36, 1.02, -2.54], "O169": [-2.49, -1.66, 2.28], "C105": [0.78, -2.86, -2.31], "Ta116": [2.15, 1.98, -2.38]}}}, "other_minima_without_the_electronic_search": {"r²SCAN": [{"eV_higher": 0.17, "bonded_to": "two Hf and one Ta"}, {"eV_higher": 0.35, "bonded_to": "two Hf and one Ta"}, {"eV_higher": 0.67, "bonded_to": "two Hf and one Ta"}]}, "electrons": {"HSE06": {"those_edges_as_the_layer_of_defects_shifts_them_eV": {"valence": -4.72, "conduction": 0.97}, "peaks_that_it_adds_in_that_gap": "none found", "bader_electrons_gained_by_the_electrode": 0.51, "bader_charges": {"Cl311": -0.71, "Hf149": 2.6, "Hf142": 2.49, "Ta123": 2.0}, "their_changes_from_the_clean_stack": {"Hf149": -0.01, "Hf142": -0.1, "Ta123": -0.07}, "spin_on_the_near_atoms_muB": 0.0, "shift_of_the_oxide's_bands_eV_by_distance_from_that_interface": {"5 Å": 0.11, "7 Å": 0.25, "10 Å": 0.23, "13 Å": 0.17, "15 Å": 0.1}}, "LAK": {"those_edges_as_the_layer_of_defects_shifts_them_eV": {"valence": -4.08, "conduction": 0.72}, "peaks_that_it_adds_in_that_gap": "none found", "bader_electrons_gained_by_the_electrode": 0.5, "bader_charges": {"Cl311": -0.72, "Hf149": 2.62, "Hf142": 2.5, "Ta123": 2.14}, "their_changes_from_the_clean_stack": {"Hf149": 0.0, "Hf142": -0.1, "Ta123": -0.06}, "spin_on_the_near_atoms_muB": 0.0, "shift_of_the_oxide's_bands_eV_by_distance_from_that_interface": {"5 Å": 0.1, "7 Å": 0.24, "10 Å": 0.22, "13 Å": 0.16, "15 Å": 0.09}}, "r²SCAN": {"oxide_edges_nearest_the_defect_in_the_clean_stack_eV": {"valence": -4.0}, "those_edges_as_the_layer_of_defects_shifts_them_eV": {"valence": -3.91, "conduction": 0.67}, "peaks_that_it_adds_in_that_gap": "none found", "bader_electrons_gained_by_the_electrode": 0.48, "bader_charges": {"Cl311": -0.7, "Hf149": 2.55, "Hf142": 2.44, "Ta123": 1.98}, "their_changes_from_the_clean_stack": {"Hf149": -0.01, "Hf142": -0.1, "Ta123": -0.06}, "spin_on_the_near_atoms_muB": 0.0, "shift_of_the_oxide's_bands_eV_by_distance_from_that_interface": {"5 Å": 0.1, "7 Å": 0.24, "10 Å": 0.21, "13 Å": 0.15, "15 Å": 0.09}}, "PBEsol": {"those_edges_as_the_layer_of_defects_shifts_them_eV": {"valence": -3.44, "conduction": 0.54}, "peaks_that_it_adds_in_that_gap": "none found", "bader_charges": {"Cl311": -0.66, "Hf149": 2.43, "Hf142": 2.32, "Ta123": 1.83}, "their_changes_from_the_clean_stack": {"Hf149": -0.01, "Hf142": -0.1, "Ta123": -0.06}, "spin_on_the_near_atoms_muB": 0.0, "shift_of_the_oxide's_bands_eV_by_distance_from_that_interface": {"5 Å": 0.09, "7 Å": 0.22, "10 Å": 0.19, "13 Å": 0.14, "15 Å": 0.08}}}, "run_times": ["search of the defect's forms with the learned potential PET-MAD (310 atoms): 377 s on 16 vCPUs (AMD EPYC).", "relaxation with r²SCAN, 8 runs (310 atoms): 148 to 1,432 s each on 32 vCPUs (AMD EPYC, AMD EPYC 9755).", "single point with r²SCAN, 3 runs (310 atoms): 524 to 3,252 s each on 32 vCPUs (AMD EPYC, AMD EPYC 9755, Intel Xeon).", "relaxations with a learned potential, and not DFT (310 atoms): 12 s on one shared H100.", "single point with r²SCAN (310 atoms): 27 s on one H100.", "single point with HSE06 (310 atoms): 305 s on one H200.", "single point with HSE06 (310 atoms): 407 s on one H100.", "single point with LAK (310 atoms): 1,358 s on 32 vCPUs (AMD EPYC).", "single point with LAK (310 atoms): 111 s on one H100.", "single point with PBEsol, 2 runs (310 atoms): 994 to 1,666 s each on 32 vCPUs (AMD EPYC, Intel Xeon)."]}